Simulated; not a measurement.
{"formula": "SrRhIr", "space_group": "Imma", "property": "plasma frequency and Fermi velocity", "method": {"name": "r²SCAN", "program": "The DFT code and BoltzTraP2 26.3.1", "known_error": "In our tests on 28 metals, its plasma frequencies missed the measured ones by 13% in the median and were mostly too high, most of all in the magnets Fe and FeSn, at 1.7 and 2.6 times the measured."}, "notes": ["BoltzTraP2 interpolated the bands from 749 irreducible k-points. The sums over the Fermi surface are at 300 K, without spin–orbit coupling. The plasma frequency is Drude's, unscreened. All electrons are taken to have one mean free path λ, which isn't calculated. Correlations that make electrons heavier are left out."], "values": {"plasma_frequency_eV": 3.94, "rms_fermi_velocity_1e5_m_per_s": 3.5, "resistivity_times_mean_free_path_1e-16_ohm_m2": 13.3, "lowest_plasma_frequency_eV": 3.52, "highest_plasma_frequency_eV": 4.53, "resistivity_times_mean_free_path_along_best_axis_1e-16_ohm_m2": 9.97, "resistivity_times_mean_free_path_along_worst_axis_1e-16_ohm_m2": 16.6}, "structure": {"cell": {"a": 5.288, "b": 5.53, "c": 7.788}, "sites": [["Sr", "4e", 0, 0.25, 0.6239], ["Rh", "4a", 0, 0, 0], ["Ir", "4c", 0.25, 0.25, 0.25]], "relaxed_in": "r²SCAN", "starting_structure": "a calculated one from the Alexandria database"}, "ground_state": {"method": "r²SCAN", "program": "dft", "energy_above_hull_meV_per_atom": 16, "magnetic_order": "none"}, "notes_on_the_results": {"notes": ["The plasma frequency is 4.53 eV along a, 3.68 along c and 3.52 along b, with a root mean square of 3.94. On their own k-mesh, these sums have 0.92 states per eV and atom at the Fermi level.", "The resistivity times λ is 9.97 × 10⁻¹⁶ Ω m² along a, 15.2 along b and 16.6 along c, with a harmonic mean of 13.3."]}, "run_times": {"this_property": ["r²SCAN single point with band energies, 2 runs (6 atoms, 384 k-points): 15 s (bands at 125 k-points) and 27 s (bands at 268 k-points) on 4 vCPUs (AMD EPYC).", "r²SCAN single point with band energies, 3 runs (6 atoms, 384 k-points): from 11 s (bands at 320 k-points) to 15 s (bands at 749 k-points) on 16 vCPUs (AMD EPYC), summing to 37 s.", "BoltzTraP2, band interpolation and Boltzmann transport, 3 runs (6 atoms, 8 bands): from 7 s (125 irreducible k-points) to 9 s (749 irreducible k-points) on 4 vCPUs (Intel Xeon), summing to 24 s.", "Together these used 14 vCPU-minutes."]}}